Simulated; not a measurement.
{"formula": "V6RhCu", "space_group": "Pm-3", "property": "optical response and colour of a metal", "method": {"name": "r²SCAN", "program": "dft", "known_error": "In our tests on 21 metals, its reflectance near 633 nm missed the measured one by 4 percentage points in the median, but by 19 to 28 in copper, TiN and AuAl₂, and in an earlier test by 38 in VN."}, "notes": ["The spectrum is that of independent particles, without local fields or spin–orbit coupling. The free electrons' damping isn't calculated, but taken as 0.1 eV. The transitions between bands are smeared by 0.1 eV, and their lifetimes, which would smooth peaks and dips, are left out.", "A reflectance is a flat surface's at normal incidence, and the colour is that of its mirror reflection in daylight. They and ε are means over polarisations. The film is free-standing and has that mean ε, and the sunlight is AM1.5G. The sphere is far smaller than the wavelength, and a value for a range is a mean over photon energy.", "The lowest plasmon is taken as the first energy at which ε₁ rises through zero with an ε₂ under 2, or under 5 if that zero is sharp. The strongest peak of energy loss can lie far higher. Over 8 eV ε₁ often grazes zero, so the plasmon can be many eV wide, and another zero could have counted. Its energy hasn't been tested against measurement."], "values": {"unscreened_plasma_energy_of_free_electrons_eV": 2.98, "lowest_plasmon_eV": 10.98, "interband_onset_eV": null, "reflectance_percent": {"450 nm": 60, "550 nm": 68, "633 nm": 68, "650 nm": 68}, "permittivity_at_633_nm": {"ε1": -11, "ε2": 36}, "interband_ε2": {"0.5 eV": 112, "0.75 eV": 75, "1 eV": 73, "1.25 eV": 62, "1.5 eV": 50, "2 eV": 35, "3 eV": 16, "5 eV": 9.0}, "plasmonic_quality_−ε1/ε2_at_633_nm": 0.29, "colour_CIELAB": {"L*": 86, "a*": -2, "b*": 6, "C*": 6}, "sunlight_absorbed_by_an_opaque_piece_percent": 32, "daylight_through_a_10_nm_film_percent": 13, "absorption_of_a_small_sphere_in_water_um2_per_um3": {"400 to 700 nm": 11, "700 to 1350 nm": 2.6}, "mean_interband_ε2_from_800_to_2500_nm": 71}, "structure": {"cell": {"a": 4.712}, "sites": [["V", "6f", 0.2506, 0, 0.5], ["Rh", "1a", 0, 0, 0], ["Cu", "1b", 0.5, 0.5, 0.5]], "relaxed_in": "r²SCAN", "starting_structure": "a calculated one, made by putting other elements into a structure from the Materials Project or the Crystallography Open Database and relaxing it with the learned potential PET-OMat"}, "ground_state": {"method": "r²SCAN", "program": "dft", "energy_above_hull_meV_per_atom": 34, "magnetic_order": "none"}, "notes_on_the_results": {"notes": ["The mean ε₁ first rises through zero at 0.18 eV, but with an ε₂ of 353 that is too damped to count as a plasmon. The lowest zero that is sharp, or has little loss, is the plasmon at 10.98 eV.", "The mean ε₂ of the transitions between bands is already over 1 at 0.3 eV, the lowest energy that is looked at, so no onset is given. A clear window, in which it stays under 1 just above the plasmon, is looked for only where the plasmon lies under 5 eV.", "The absorption of a small sphere of it in water has no strong, clear peak between 0.5 and 5 eV, but rises to 55 μm² per μm³ by 5 eV. The sphere's plasmon needs ε₁ near −3.5 and a small ε₂."]}, "run_times": {"this_property": ["r²SCAN single point with independent-particle optics (8 atoms, 9×9×9 k-mesh, 127 bands, k·p interpolation between the k-points): 57 s on 4 vCPUs (AMD EPYC)."]}}